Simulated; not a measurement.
{"formula": "HfRuAl5", "space_group": "P4/mmm", "property": "optical response and colour of a metal", "method": {"name": "r²SCAN", "program": "dft", "known_error": "In our tests on 21 metals, its reflectance near 633 nm missed the measured one by 4 percentage points in the median, but by 19 to 28 in copper, TiN and AuAl₂, and in an earlier test by 38 in VN."}, "notes": ["The spectrum is that of independent particles, without local fields or spin–orbit coupling. The free electrons' damping isn't calculated, but taken as 0.1 eV. The transitions between bands are smeared by 0.1 eV, and their lifetimes, which would smooth peaks and dips, are left out.", "A reflectance is a flat surface's at normal incidence, and the colour is that of its mirror reflection in daylight. They and ε are means over polarisations. The film is free-standing and has that mean ε, and the sunlight is AM1.5G. The sphere is far smaller than the wavelength, and a value for a range is a mean over photon energy. The dip is the lowest clear local minimum from 390 to 750 nm, and its place is only rough.", "The lowest plasmon is taken as the first energy at which ε₁ rises through zero with an ε₂ under 2, or under 5 if that zero is sharp. The strongest peak of energy loss can lie far higher. Over 8 eV ε₁ often grazes zero, so the plasmon can be many eV wide, and another zero could have counted. Its energy hasn't been tested against measurement."], "structure": {"cell": {"a": 4.165, "c": 6.74}, "sites": [["Hf", "1a", 0, 0, 0], ["Ru", "1b", 0, 0, 0.5], ["Al", "1c", 0.5, 0.5, 0], ["Al", "4i", 0, 0.5, 0.2994]], "relaxed_in": "r²SCAN", "starting_structure": "a calculated one from the Alexandria database"}, "values": {"unscreened_plasma_energy_of_free_electrons_eV": 5.19, "least_unscreened_plasma_energy_over_polarisations_eV": 4.8, "polarisation_of_plasmon_and_onset": "across c", "lowest_plasmon_eV": 17.21, "interband_onset_eV": null, "reflectance_percent": {"450 nm": 43, "550 nm": 52, "633 nm": 54, "650 nm": 53}, "permittivity_at_633_nm": {"ε1": 2.4, "ε2": 23}, "dip_in_reflectance": {"wavelength_nm": 410, "reflectance_percent": 42}, "interband_ε2": {"0.5 eV": 43, "0.75 eV": 18, "1 eV": 16, "1.25 eV": 15, "1.5 eV": 14, "2 eV": 22, "3 eV": 12, "5 eV": 10}, "colour_CIELAB": {"L*": 77, "a*": 1, "b*": 9, "C*": 9}, "sunlight_absorbed_by_an_opaque_piece_percent": 45, "daylight_through_a_10_nm_film_percent": 26, "width_of_hyperbolic_range_eV": 0.0, "absorption_of_a_small_sphere_in_water_um2_per_um3": {"400 to 700 nm": 16, "700 to 1350 nm": 7.5}, "mean_interband_ε2_from_800_to_2500_nm": 18}, "ground_state": {"method": "r²SCAN", "program": "dft", "energy_above_hull_meV_per_atom": 52, "magnetic_order": "none"}, "notes_on_the_results": {"notes": ["The free electrons' plasma energy is 5.19 eV (5.4 across c and 4.8 along c). The plasmon is given for light polarised across c, where the crystal conducts best. That polarisation's ε₁ first rises through zero at 1.44 eV, but with an ε₂ of 16 that is too damped to count as a plasmon. The lowest zero that is sharp, or has little loss, is the plasmon at 17.21 eV.", "Up to 8 eV, the mean ε₂ of the transitions between bands has a local peak of 22 at 2.0 eV. For light polarised across c, the ε₂ of the transitions between bands is already over 1 at 0.3 eV, the lowest energy that is looked at, so no onset is given. A clear window, in which it stays under 1 just above the plasmon, is looked for only where the plasmon lies under 5 eV.", "At 633 nm, depending on the polarisation, it reflects 56% across c and 51% along c, a contrast of 5 points.", "Between 0.5 and 5 eV, a small sphere of it in water absorbs with its most prominent peak at 1.42 eV, where its cross-section for each volume is 9.2 μm² per μm³ and ε is −0.72 + 16i for the polarisation that absorbs most. By 5 eV that cross-section has risen further, to 49. The sphere's plasmon needs ε₁ near −3.5 and a small ε₂.", "From 4.33 eV to 5.42 eV, ε₁ is negative for one polarisation and positive for another, and that is the widest of several such stretches. But to count as hyperbolic it has to be larger in size than ε₂ in both, and no such range is 0.05 eV wide. Within that stretch it comes nearest at 4.84 eV, where ε is −1.1 + 11i across c and 0.96 + 10i along c."]}, "run_times": {"this_property": ["r²SCAN single point with independent-particle optics (7 atoms, 512 k-points, 76 bands, k·p interpolation between the k-points): 47 s on 4 vCPUs (AMD EPYC)."]}}